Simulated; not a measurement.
{"formula": "NdNi9In2", "space_group": "P4/mbm", "property": "Bader charges", "method": {"name": "r²SCAN, with Bader's analysis of the density", "program": "our DFT code", "known_error": "In our tests on ten compounds of lanthanides with 4f in the core, our DFT code's charge on the lanthanide was 0.03 to 0.08 e higher than VASP's, and no other element's differed by more."}, "notes": ["Sites are numbered by element in the order of the structure's list, and are given only where an element's atoms differ by 0.05 e or more.", "A Bader charge is not an oxidation state: in a salt it's usually smaller, and in an alloy it also counts how the atoms share the space.", "Our own script averages the atoms' charges, and gives any maximum of the density on a bond between two like atoms of a non-metal or metalloid to those atoms.", "Electrons between the atoms, as in an electride, count as an atom's unless the density has a maximum there.", "The remaining notes are on the crystal's structure and ground state.", "Nd is calculated as trivalent, with its 4f electrons held in the core, so their moment and levels are left out. Its PAW file is pslibrary's, regenerated with an added f projector that was set by agreement with VASP.", "r²SCAN can give a metal moments that are too large, or that the real one lacks, and can choose the wrong order."], "values": {"mean_charges_e": {"Nd": 1.54, "Ni": -0.26, "In": 0.4}, "charges_of_unlike_sites_e": {"Ni1": -0.15, "Ni2": -0.21, "Ni3": -0.33}, "mean_basin_volumes_Å3": {"Nd": 18.0, "Ni": 12.6, "In": 16.3}}, "structure": {"cell": {"a": 8.19, "c": 4.877}, "sites": [["Nd", "2a", 0, 0, 0], ["Ni", "2c", 0, 0.5, 0.5], ["Ni", "8j", 0.0661, 0.2089, 0.5], ["Ni", "8k", 0.1758, 0.6758, 0.2534], ["In", "4g", 0.3759, 0.8759, 0]], "relaxed_in": "r²SCAN", "starting_structure": "a calculated one from the Materials Project"}, "ground_state": {"method": "r²SCAN", "program": "our DFT code", "energy_above_hull_meV_per_atom": 0, "magnetic_order_without_4f_moments": "antiferromagnetic"}, "run_times": {"this_property": ["Our DFT code, r²SCAN single point with Bader charges (48 atoms, 150 k-points, spin-polarised): 4.0 min on 16 vCPUs (AMD EPYC)."]}}